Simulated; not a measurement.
{"formula": "ScTiN", "space_group": "Pnma", "property": "band gap", "method": {"name": "HSE06, without phonons or spin–orbit coupling", "program": "dft", "known_error": "In our tests HSE06 left no gap in two magnets that are measured to have one of about 1 eV or more."}, "notes": ["The calculation keeps the crystal's symmetry, so it could miss a gap that needs orbitals or charges to order, or atoms to pair."], "caution": "The crystal's structure or ground state is in some doubt; see the notes after the results.", "values": {"band_gap_eV": 0.0, "sizes_of_the_largest_moments_within_atomic_spheres_μB": {"Ti": 0.36}}, "structure": {"cell": {"a": 5.348, "b": 3.146, "c": 10.165}, "sites": [["Sc", "4c", 0.0832, 0.25, 0.1233], ["Ti", "4c", 0.4189, 0.25, 0.8938], ["N", "4c", 0.2434, 0.25, 0.4974]], "relaxed_in": "r²SCAN", "starting_structure": "a calculated one from the Alexandria database"}, "ground_state": {"method": "r²SCAN", "program": "dft", "energy_above_hull_meV_per_atom": 106, "band_gap_eV": 0.0, "magnetic_order": "antiferromagnetic"}, "notes_on_the_results": {"notes": ["The remaining notes are on the crystal's structure and ground state.", "Only some starts reach its moments, and DFT often gives such a metal moments that the real one lacks, so this one's may not be real."]}, "run_times": {"this_property": ["HSE06 single point with band energies (12 atoms, 135 k-points, bands at 11 k-points, spin-polarised): 14 min on 16 vCPUs (AMD EPYC).", "PBEsol+U single point, 6 runs (12 atoms, 20 k-points, spin-polarised): 7 to 31 s each on 4 vCPUs, summing to 84 s.", "PBEsol+U search for the lowest filling of the orbitals (12 atoms, 20 k-points, spin-polarised, light settings): 1.9 min on 4 vCPUs (Intel Xeon 6975P-C).", "HSE06 single point, with its SCF unconverged, 2 runs (12 atoms, 135 k-points, spin-polarised): 49 s to 4.2 min each on 16 vCPUs.", "Together these used 5.2 vCPU-hours."]}}